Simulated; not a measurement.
{"formula": "VFe3Rh4", "space_group": "Pmma", "property": "Bader charges", "method": {"name": "r²SCAN, with Bader's analysis of the density", "program": "our DFT code", "known_error": "In our tests on over 100 crystals, our DFT code's and VASP's mean charges of an element differed by 0.01 e in the median, and by about 0.3 e at most, in perchlorates, where our DFT code's match a calculation with all the electrons."}, "notes": ["Sites are numbered by element in the order of the structure's list, and are given only where an element's atoms differ by 0.05 e or more.", "A Bader charge is not an oxidation state: in a salt it's usually smaller, and in an alloy it also counts how the atoms share the space.", "Our own script averages the atoms' charges, and gives any maximum of the density on a bond between two like atoms of a non-metal or metalloid to those atoms.", "Electrons between the atoms, as in an electride, count as an atom's unless the density has a maximum there.", "The remaining notes are on the crystal's structure and ground state.", "r²SCAN puts the magnetic metals Cr, Fe and Co too low in energy beside many of their compounds, so one that has been made can seem unstable, most of all where that element is among its competing phases.", "r²SCAN can give a metal moments that are too large, or that the real one lacks, and can choose the wrong order."], "caution": "The crystal's structure or ground state is in some doubt; see the notes after the results.", "values": {"mean_charges_e": {"V": 1.2, "Fe": 0.63, "Rh": -0.77}, "charges_of_unlike_sites_e": {"Fe1": 0.61, "Fe2": 0.59, "Fe3": 0.68}, "mean_basin_volumes_Å3": {"V": 9.6, "Fe": 10.4, "Rh": 16.7}}, "structure": {"cell": {"a": 8.465, "b": 5.932, "c": 4.288}, "sites": [["V", "2a", 0, 0, 0], ["Fe", "2b", 0, 0.5, 0], ["Fe", "2e", 0.25, 0, 0.4478], ["Fe", "2f", 0.25, 0.5, 0.4514], ["Rh", "4h", 0, 0.2532, 0.5], ["Rh", "4k", 0.25, 0.2542, 0.9501]], "relaxed_in": "r²SCAN", "starting_structure": "a calculated one from the Alexandria database"}, "ground_state": {"method": "r²SCAN", "program": "our DFT code", "energy_above_hull_meV_per_atom": 64, "magnetic_order": "ferrimagnetic"}, "notes_on_the_results": {"notes": ["The remaining notes are on the crystal's structure and ground state.", "The crystal's relaxation moved far from the starting structure.", "The ground state leaves out spin–orbit coupling, which is strong on Rh, and can change or remove the moments, and with them the order and any gap."]}, "run_times": {"this_property": ["Our DFT code, r²SCAN single point with Bader charges (16 atoms, 384 k-points, spin-polarised): 2.1 min on 16 vCPUs (Intel Xeon)."]}}